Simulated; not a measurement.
{"formula": "ZnGa2Te4", "space_group": "I-4", "property": "point defect", "of": {"defect": "Cr on Zn's site"}, "method": {"name": "HSE06 supercell at one k-point, with the atoms held where r²SCAN+rVV10 left them after a search in PBEsol, and corrected for its size", "program": "VASP 6.6.1, with our DFT code for the band gap and the permittivities, and pydefect 0.10.1 for the correction", "known_error": "Twelve levels of V to Ni in five semiconductors, none an oxide or halide, lay 0.2 eV too near the valence band on average and up to 0.75."}, "notes": ["Charges from +4 to −2 were calculated, in a supercell of 56 atoms whose images lie 11.9 Å apart. There, at one mean-value k-point, away from Γ, VASP relaxed 39 defect structures with PBEsol, and then, with r²SCAN+rVV10, the best at each charge that the defect held. A relaxation stops, often at its first step in the second functional, once it is predicted to gain under 4 meV more in the first or 8 meV in the second, and that gain is counted. One that runs out of steps may have up to 50 meV left. The size correction (after Kumagai and Oba) uses a static permittivity of 11.4 to 11.9 by axis.", "Where Cr has a partly filled d or f shell, its levels are less sure, since its structures and spins come from semilocal functionals, and a hybrid too can misplace such a shell.", "Only the nearest neighbours are listed, so longer bonds may be left out.", "The remaining notes are on the crystal's structure and ground state.", "The gap in r²SCAN+rVV10 is typically 20 to 30% too narrow, by our tests.", "With spin–orbit coupling a gap in r²SCAN+rVV10 is usually too narrow, so it needn't be nearer the real one than the gap without."], "caution": "Some of these results are doubtful; see the notes after them.", "structure": {"cell": {"a": 5.971, "c": 11.811}, "sites": [["Zn", "2a", 0, 0, 0], ["Ga", "2b", 0, 0, 0.5], ["Ga", "2c", 0, 0.5, 0.25], ["Te", "8g", 0.2327, 0.2645, 0.6335]], "relaxed_in": "r²SCAN+rVV10", "starting_structure": "a calculated one from the Materials Project"}, "values": {"host_band_gap_eV": 1.8, "stable_charges": [1, 0, -1], "transition_levels": [{"charges": "+1/0", "above_valence_band_eV": 0.05, "below_conduction_band_eV": 1.75}, {"charges": "0/-1", "above_valence_band_eV": 1.02, "below_conduction_band_eV": 0.78}]}, "ground_state": {"method": "r²SCAN+rVV10", "program": "our DFT code", "energy_above_hull_meV_per_atom": 0, "magnetic_order": "none"}, "notes_on_the_results": {"notes": ["VASP then ran HSE06 on six of the defect's structures and on the perfect cell, with the atoms held. Those are the states that were stable in r²SCAN or might become so, with any other spin that lay lowest in PBEsol but that neither of the two could hold, and the hybrid hasn't tested any other charge. The valence-band top is the perfect cell's highest level, moved by r²SCAN's step from its k-point to the true top, and the gap of 1.8 eV is HSE06's by our DFT code. These values leave out spin–orbit coupling, which narrows the ground state's gap by 0.27 eV.", "As the Fermi level rises through the gap, the defect's charge goes from +1 to 0, then −1. (+1/0) lies 0.05 eV above the valence-band top and 1.75 eV below the conduction-band bottom. (0/−1) lies 1.02 eV above the valence-band top and 0.78 eV below the conduction-band bottom.", "Counting from the valence-band top, the study from r²SCAN+rVV10's energies, in the same gap, has (+1/0) at 0.34 eV; (0/−1) at 0.98 eV.", "At a charge of +1, with three unpaired electrons and 81% of the atoms' spin on one Cr, it has 4 Te at 2.66 Å, where Zn had 4 Te at 2.65 Å. At a charge of 0, with four unpaired electrons and 92% of the atoms' spin on one Cr, it has 4 Te at 2.70 Å, where Zn had 4 Te at 2.65 Å. At a charge of −1, with five unpaired electrons and 91% of the atoms' spin on one Cr, it has 4 Te at 2.71 Å, where Zn had 4 Te at 2.65 Å.", "In HSE06 some of the charge is in a band at a charge of +4 and +3, so those are left out.", "The level (+1/0) lies so near the valence-band top that the charge +1 may not be stable."]}, "run_times": {"this_property": ["Our DFT code, r²SCAN single point, 2 runs (7 atoms): 6 s (4×4×4 k-mesh) and 13 s (200 k-points) on 4 vCPUs.", "Our DFT code, r²SCAN single point with band energies, 2 runs (7 atoms, 4×4×4 k-mesh): 8 s (bands at 27 k-points) and 18 s (bands at 62 k-points) on 4 vCPUs.", "Our DFT code, HSE06 single point with band energies (7 atoms, 75 k-points, bands at 4 k-points): 1.8 min on 16 vCPUs (AMD EPYC).", "Our DFT code, r²SCAN single point with band energies (7 atoms, 5×5×5 k-mesh, bands at 4 k-points): 9 s on 4 vCPUs (AMD EPYC).", "Our DFT code, r²SCAN DFPT Γ-point phonons, permittivity and Born charges with their ground state (7 atoms, 75 k-points, 7×7×7 k-mesh for the density and further k-points of its own for the field's response): 65 s on 16 vCPUs (AMD EPYC).", "pydefect, finite-size charge corrections, 45 runs: 1 to 3 s each on 4 vCPUs, summing to 96 s.", "Its runs, timed or not, include those on the perfect crystal, and the semilocal search for the defect's structures."]}}